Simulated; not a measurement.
{"formula": "Cs2BaPa2O7", "space_group": "I4/mmm", "property": "orbital make-up of the electronic states", "method": {"name": "r²SCAN, with Löwdin's projections of the states", "program": "our DFT code", "known_error": "In our tests on 61 crystals, our DFT code and VASP agreed within 0.05 eV on a centre and 1 point on a share nine times in ten, but another choice of orbitals often changes a share by 10 to 60% of itself, and typically moves a centre by 0.1 eV, or by 0.3 for an early metal's d and 0.7 for a metal's p."}, "notes": ["Our DFT code projects the states on free atoms' orbitals, made orthogonal by Löwdin's method, and our own script averages over energy, so counts and shares are approximate.", "A shell's centre is the mean energy of the middle 80% of its filled states, over all its element's atoms, and its marks are the means around their 10% and 90% points. Its count includes its share of the bonds, so a formally empty shell has one too.", "What a shell has below the lowest energy that is counted, as in the 2s bands of N, O and F, is left out, so its count can be short.", "Energies are from the valence-band top, and states are counted down to −12 eV, or −17 for Cs 5p and Ba 5p. A shell may have gaps between its marks, so its centre is a mean and needn't be a level. Weight in a distant band can pull a mark far out, and the centre too.", "In reality the 5f states of Pa are much changed by spin–orbit coupling and by correlation, which are left out, so their figures are only a rough guide.", "The shares of the highest filled and the lowest empty state are means over any states that are degenerate with them. Those within 0.3 eV can differ, since a flatter band nearby can outweigh that state.", "The rest of the states lies in shells that aren't named, such as most elements' outer s, or in no orbital, as between the atoms. Most metals' empty p shells aren't projected on, so their neighbours' counts and shares take in part of that weight.", "The empty d shell of Ba is projected on for the shares, and not for the counts.", "The empty d shell of Cs isn't projected on, so the other atoms' shares take in part of that weight.", "The d shells of Ba and Pa are wide enough to take in part of the neighbours' states, so their weight in the filled states can be too high.", "These states are calculated without spin–orbit coupling, which would split Ba 5p and Cs 5p.", "The remaining notes are on the crystal's structure and ground state.", "Few compounds of Pa have been made, so a missing competing phase is likelier than usual.", "Where empty 5f levels set the gap, that in r²SCAN can be far narrower than a hybrid functional's, and we haven't tested it against measurement.", "With spin–orbit coupling a gap in r²SCAN is usually too narrow, so it needn't be nearer the real one than the gap without."], "values": {"filled_shells": {"Cs 5p": {"electrons_per_atom": 5.9, "centre_eV": -7.41, "lower_mark_eV": -7.8, "upper_mark_eV": -6.9}, "Ba 5p": {"electrons_per_atom": 5.9, "centre_eV": -11.33, "lower_mark_eV": -11.4, "upper_mark_eV": -10.8}, "Pa 6d": {"electrons_per_atom": 1.7, "centre_eV": -2.93, "lower_mark_eV": -5.1, "upper_mark_eV": -1.8}, "Pa 5f": {"electrons_per_atom": 1.5, "centre_eV": -1.7, "lower_mark_eV": -2.8, "upper_mark_eV": -0.5}, "O 2p": {"electrons_per_atom": 4.8, "centre_eV": -1.89, "lower_mark_eV": -3.4, "upper_mark_eV": -0.6}}, "shares_within_0.3_eV_of_the_valence_band_top_percent": {"O 2p": 75, "Pa 5f": 12, "Pa 6d": 1, "the rest": 11}, "shares_within_0.3_eV_of_the_conduction_band_bottom_percent": {"Pa 5f": 97, "Ba 5d": 1, "the rest": 1}, "shares_of_the_highest_filled_state_percent": {"O 2p": 78, "Pa 5f": 10, "the rest": 12}, "shares_of_the_lowest_empty_state_percent": {"Pa 5f": 91, "Ba 5d": 6, "Pa 6d": 3}}, "structure": {"cell": {"a": 4.439, "c": 23.931}, "sites": [["Cs", "4e", 0, 0, 0.1938], ["Ba", "2a", 0, 0, 0], ["Pa", "4e", 0, 0, 0.4076], ["O", "2b", 0, 0, 0.5], ["O", "4e", 0, 0, 0.3234], ["O", "8g", 0, 0.5, 0.0823]], "relaxed_in": "r²SCAN", "starting_structure": "a calculated one from the Alexandria database"}, "ground_state": {"method": "r²SCAN", "program": "our DFT code", "energy_above_hull_meV_per_atom": 0, "magnetic_order": "none"}, "notes_on_the_results": {"notes": ["The highest energy at which Cs 5p holds most of the states is −7.08 eV, and the next band begins 3.00 eV above that. The highest energy at which Ba 5p holds most of the states is −11.18 eV, and the next band begins 3.15 eV above that."]}, "run_times": {"this_property": ["Our DFT code, r²SCAN single point with density of states, 2 runs (12 atoms, 6×6×6 k-mesh, 13×13×13 k-mesh for the density of states): 20 to 29 s each on 16 vCPUs.", "Of these, the runs added for the analysis of the shells (methods run: r²SCAN) used 5.3 vCPU-minutes.", "Of these, the runs added for the analysis of the band edges (methods run: r²SCAN) used 7.7 vCPU-minutes.", "A calculation may also rest on runs that weren't added for it."]}}